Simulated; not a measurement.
{"formula": "ScZn5", "space_group": "C2/m", "property": "plasma frequency and Fermi velocity", "method": {"name": "r²SCAN", "program": "The DFT code and BoltzTraP2 26.3.1", "known_error": "In our tests on 28 metals, its plasma frequencies missed the measured ones by 13% in the median and were mostly too high, most of all in the magnets Fe and FeSn, at 1.7 and 2.6 times the measured."}, "notes": ["BoltzTraP2 interpolated the bands from 642 irreducible k-points. The sums over the Fermi surface are at 300 K, without spin–orbit coupling. The plasma frequency is Drude's, unscreened. All electrons are taken to have one mean free path λ, which isn't calculated. Correlations that make electrons heavier are left out."], "caution": "The crystal's structure or ground state is in some doubt; see the notes after the results.", "structure": {"cell": {"a": 7.689, "b": 4.262, "c": 5.797, "beta": 97.32}, "sites": [["Sc", "2a", 0, 0, 0], ["Zn", "2c", 0, 0, 0.5], ["Zn", "4i", 0.3097, 0, 0.7435], ["Zn", "4i", 0.3631, 0, 0.2565]], "relaxed_in": "r²SCAN", "starting_structure": "a calculated one from the Alexandria database"}, "values": {"plasma_frequency_eV": 5.92, "rms_fermi_velocity_1e5_m_per_s": 8.1, "resistivity_times_mean_free_path_1e-16_ohm_m2": 11.9, "lowest_plasma_frequency_eV": 5.28, "highest_plasma_frequency_eV": 6.83, "resistivity_times_mean_free_path_along_best_axis_1e-16_ohm_m2": 9.81, "resistivity_times_mean_free_path_along_worst_axis_1e-16_ohm_m2": 14.9}, "ground_state": {"method": "r²SCAN", "program": "dft", "energy_above_hull_meV_per_atom": 39, "magnetic_order": "none"}, "notes_on_the_results": {"notes": ["The plasma frequency is 6.83 eV at 13° from c, 5.52 along b and 5.28 at 13° from the normal to the bc plane, with a root mean square of 5.92. On their own k-mesh, these sums have 0.32 states per eV and atom at the Fermi level.", "The resistivity times λ is 9.81 × 10⁻¹⁶ Ω m² at 16° from c, 12.0 along b and 14.9 at 16° from the normal to the bc plane, with a harmonic mean of 11.9.", "The remaining notes are on the crystal's structure and ground state.", "Another structure of this formula, one built by analogy with a form of LuZn₅, in space group P6_3/mmc, lies 21 meV per atom below the crystal."]}, "run_times": {"this_property": ["r²SCAN single point with band energies (6 atoms, 480 k-points, bands at 218 k-points): 19 s on 4 vCPUs (AMD EPYC).", "r²SCAN single point with band energies, 2 runs (6 atoms, 480 k-points): 10 s (bands at 642 k-points) and 10 s (bands at 320 k-points) on 16 vCPUs (AMD EPYC).", "BoltzTraP2, band interpolation and Boltzmann transport, 2 runs (6 atoms, 5 bands): 6 s (218 irreducible k-points) and 9 s (642 irreducible k-points) on 4 vCPUs (AMD EPYC).", "Together these used 7.6 vCPU-minutes."]}}